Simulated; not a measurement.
{"molecule": "SbH2(NH2)", "what": "The cross section and rate for the ionisation of amidodihydridoantimony by electrons, with its polarisability, in the gas", "formula": "H4NSb", "ligands": {"NH2": "amido"}, "about": "Each species is calculated as one molecule in vacuum, in its lowest form found. Molecules are chosen to fill series, and some have never been made.", "series": ["The ions of MH2(NH2), in the gas", "The ions of SbH2X, in the gas", "The ions of SbH₃₋ₙ(NH2)ₙ, in the gas"], "method": {"structure": "The lowest form found of the neutral, a singlet, from starts that the learned potential OrbMol-v2 proposed. It was relaxed in ωB97X-D3(BJ), in PySCF.", "cross_section": "The binary-encounter-Bethe (BEB) model of Kim and Rudd (Phys. Rev. A 50, 3954), a formula with no fitted constant, on the binding and kinetic energies of Hartree–Fock orbitals from PySCF 2.15.1. Those are in def2-TZVP. The level with the largest share (56%) of the orbital that ωB97X-D3(BJ)'s ion lacks is moved to ωB97M-V's vertical ionisation energy, as is any that lies above that, and the others keep Hartree–Fock's energies, which are often too deep. The rates depend strongly on those levels, so they're rougher than the peak. It's the total over all the ions that a collision gives, but leaves out excitation followed by autoionisation. Orbitals of like energies are listed together. Atoms beyond Ne have that basis uncontracted, and SBKJC core potentials, after Huo and Kim (Chem. Phys. Lett. 319, 576). Ionisation from those cores is left out.", "on_G₀W₀'s_levels": "The same sum, on ωB97X-D3(BJ)'s orbitals in that basis, with their binding energies from PySCF's G₀W₀ (density-fitted, by analytic continuation), and with no level moved. Each estimates a band of the photoelectron spectrum, without spin–orbit coupling, though beyond about 20 eV a real band often breaks up into satellites. Levels that DFT puts deeper than 40 eV only keep DFT's energies, and are marked so. A level's make-up is Löwdin's, in the free atoms' orbitals.", "dipole_and_polarisability": "ωB97M-V without its VV10 term, in PySCF, with all electrons in x2c-TZVPPall and diffuse functions. The polarisability is the electronic part alone, from the dipole in small static fields."}, "checks_against_measurements": ["On 13 measured peak cross sections of main-group molecules (etchants, CO2 and halides of Si, Ga, Ge and Sn), BEB on Hartree–Fock's levels is off by a mean of 1.54 Å² (20.6%), and it misses the limits that were set beforehand (20% in values, 50% in their differences, and 85% of those with the right sign). Its mean signed error is -9.8%, and its largest is 3.71 Å². Its differences between related molecules are 38% off, and 10 of the 11 that are clearly not zero have the right sign. On those 13, BEB on G₀W₀'s levels is off by 22.7%, and misses the limits too. On 7 more (alcohols, oxides of nitrogen and C2H2), which are too few to judge, the two are off by 12.5% and 20.6%, or 16.1% and 19.5% with a rough value for SiMe4.", "The rates, and the cross sections away from the peak, aren't checked.", "On 240 measured photoelectron bands up to 20 eV, of 50 small closed-shell molecules with no metal (matched in order), G₀W₀ is off by a mean of 0.24 eV (1.6%) and at most 1.0 eV, which passes the limit of 3% that was set beforehand. On 58 measured first bands of closed shells, many with heavy atoms, G₀W₀ is off by a mean of 0.15 eV (1.3%) and at most 0.5 eV, which passes the limit of 3% that was set beforehand. Radicals' aren't checked.", "On 16 measured polarisabilities (of hydrides, halides, three metallocenes and OsO4), ωB97M-V is off by a mean of 0.31 Å³ (3.6%), which passes the limit of 6% that was set beforehand, as do its trends. It had no case like this one, so this counts as unchecked."], "vertical_ionisation_energy_eV": {"ωB97M-V": 9.57, "PBE0-D3(BJ)": 9.42, "r²SCAN-D4": 9.34, "B2GP-PLYP-D3(BJ)": 9.53, "CCSD(T)": 9.69}, "Hartree–Fock_orbitals_[binding_eV,kinetic_eV,electrons]": [[9.6, 13.1, 2, "moved to the ionisation energy"], [10.8, 35.3, 2], [12.8, 18.0, 2], [14.2, 29.2, 2], [17.5, 34.5, 2], [20.0, 13.1, 2], [30.5, 47.4, 2], [422.9, 602.0, 2]], "BEB_cross_section_Å²": {"10 eV": 0.0983, "12 eV": 0.688, "15 eV": 1.85, "20 eV": 3.71, "30 eV": 6.15, "50 eV": 7.75, "70 eV": 7.86, "100 eV": 7.38, "200 eV": 5.56, "500 eV": 3.14, "1000 eV": 1.87}, "its_peak": {"eV": 62, "Å²": 7.9}, "BEB_rate_coefficient_for_Maxwellian_electrons_m³_per_s": {"kT = 2 eV": {"value": 3.3e-16, "with_the_methods'_highest_and_lowest_ionisation_energies": [3.1e-16, 3.7e-16]}, "kT = 3 eV": {"value": 2.4e-15, "with_the_methods'_highest_and_lowest_ionisation_energies": [2.3e-15, 2.6e-15]}, "kT = 5 eV": {"value": 1.4e-14, "with_the_methods'_highest_and_lowest_ionisation_energies": [1.4e-14, 1.5e-14]}, "kT = 10 eV": {"value": 6.4e-14, "with_the_methods'_highest_and_lowest_ionisation_energies": [6.3e-14, 6.6e-14]}}, "on_G₀W₀'s_levels": {"G₀W₀_levels_[binding_eV,kinetic_eV,electrons,make-up]": [[9.7, 14.5, 2, "62% Sb 5p"], [9.9, 37.5, 2, "75% N 2p"], [12.3, 17.1, 2, "46% H 1s, 37% Sb 5p"], [13.4, 29.2, 2, "48% N 2p, 23% Sb 5p"], [16.4, 35.0, 2, "64% N 2p, 32% H 1s"], [18.4, 13.3, 2, "54% Sb 5s, 27% H 1s"], [26.5, 47.6, 2, "60% N 2s, 28% H 1s"], [391.6, 601.5, 2, "100% N 1s", "DFT's"]], "BEB_cross_section_Å²": {"10 eV": 0.0766, "12 eV": 0.762, "15 eV": 2.09, "20 eV": 4.14, "30 eV": 6.75, "50 eV": 8.41, "70 eV": 8.49, "100 eV": 7.94, "200 eV": 5.96, "500 eV": 3.35, "1000 eV": 2.0}, "its_peak": {"eV": 62, "Å²": 8.54}, "BEB_rate_coefficient_for_Maxwellian_electrons_m³_per_s": {"kT = 2 eV": 3.7e-16, "kT = 3 eV": 2.7e-15, "kT = 5 eV": 1.5e-14, "kT = 10 eV": 7.1e-14}, "agreement": "Its first level, at 9.68 eV, is 1% above ωB97M-V's vertical ionisation energy without its spin–orbit shift. Its peak is 8% above that on Hartree–Fock's levels, and its rate at kT = 3 eV is 12% above theirs."}, "in_ωB97M-V": {"dipole_moment_D": 1.0, "mean_polarisability_Å³": 8.01}, "atoms_in_ωB97X-D3(BJ)_Å": "Sb 0.000 0.000 0.000; H -0.956 -1.294 -0.593; H -1.127 0.297 1.241; N -0.695 1.492 -1.183; H -1.651 1.384 -1.494; H -0.108 1.647 -1.991", "run_times": ["ωB97X-D3(BJ) relaxations of a neutral species, with its vibrations, and its single points in four functionals and with spin–orbit coupling, and its ions at that structure, its Hartree–Fock orbitals and its dipole in small fields, in PySCF (6 atoms): 251 s on 4 vCPUs (AMD EPYC).", "ωB97X-D3(BJ) single points of a neutral and its cation, with the neutral's Hartree–Fock orbitals and G0W0 levels, in PySCF (6 atoms): 18 s on 4 vCPUs (Intel Xeon)."]}